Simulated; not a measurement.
{"formula": "LaNbO3(TeO3)", "space_group": "P-1", "property": "pair of antisites", "of": {"defect": "Nb and Te on each other's sites", "charge": 0}, "method": {"name": "r²SCAN supercell, relaxed in a fixed cell", "program": "dft", "known_error": "It wasn't checked against measurement; in our tests larger cells changed it by up to 0.52 eV, and may change it by more where the two atoms aren't neighbours or leave their sites."}, "notes": ["Two nearby atoms of unlike elements, from among La, Nb and Te, were exchanged in a supercell of 72 atoms that repeats every 10.1 Å, and all atoms were relaxed in the fixed cell.", "Only the neutral defect was calculated, though in a crystal with a gap a charged one may cost less.", "An element's sites are numbered in the order in which the structure lists them.", "The values leave out spin–orbit coupling.", "The remaining notes are on the crystal's structure and ground state.", "In a wide-gap oxide of Ti, V, Nb, Ta, Mo or W, the gap in r²SCAN is typically 0 to 15% below the measured edge of absorption, by our tests."], "structure": {"cell": {"a": 6.81, "b": 7.438, "c": 10.794, "alpha": 79.72, "beta": 76.99, "gamma": 89.75}, "sites": [["La", "2i", 0.1713, 0.2158, 0.1546], ["La", "2i", 0.2608, 0.3601, 0.495], ["Nb", "2i", 0.315, 0.0445, 0.8027], ["Nb", "2i", 0.3261, 0.5402, 0.8003], ["Te", "2i", 0.1696, 0.7012, 0.2003], ["Te", "2i", 0.236, 0.87, 0.4977], ["O", "2i", 0.0004, 0.101, 0.7874], ["O", "2i", 0.0072, 0.4804, 0.8195], ["O", "2i", 0.0319, 0.1787, 0.4043], ["O", "2i", 0.1058, 0.6269, 0.3837], ["O", "2i", 0.2131, 0.7848, 0.8179], ["O", "2i", 0.2493, 0.0663, 0.969], ["O", "2i", 0.3177, 0.4459, 0.9643], ["O", "2i", 0.3185, 0.0419, 0.5895], ["O", "2i", 0.3486, 0.6509, 0.5731], ["O", "2i", 0.3564, 0.3149, 0.7193], ["O", "2i", 0.3956, 0.3897, 0.2583], ["O", "2i", 0.4156, 1.0019, 0.2193]], "relaxed_in": "r²SCAN", "starting_structure": "a measured one from the Crystallography Open Database"}, "values": {"energy_to_exchange_two_nearby_atoms_eV": 1.18}, "ground_state": {"method": "r²SCAN", "program": "dft", "energy_above_hull_meV_per_atom": 0, "magnetic_order": "none"}, "notes_on_the_results": {"notes": ["The cheapest pair is Nb2–Te2 (3.88 Å), whose exchange takes 1.18 eV.", "The mean distance to the atoms that were nearest to each site goes from 1.84 to 1.91 Å with Te on Nb2's site (2 O, which end at 1.83 to 1.99 Å) and from 1.91 to 1.86 Å with Nb on Te2's site (3 O). The distances that shorten by 0.4 Å or more, to under 3.6 Å, are 1 Nb–O from 2.97 to 2.05 Å, 1 O–Te from 4.01 to 3.47 Å, 2 O–O from 3.32 to 2.87 Å, 1 O–O from 3.46 to 2.87 Å, 1 O–O from 3.72 to 3.05 Å, 1 O–O from 3.97 to 3.07 Å and 2 more, which may include new bonds. One O atom moves by 0.7 Å.", "The crystal's gap in r²SCAN is 3.87 eV, and the swap leaves 2.0 electrons in it, about 0.6 eV above the valence band, and 2.0 empty states in it, about 3.5 eV above the valence band. Further empty levels lie down to about 0.1 eV under the conduction band.", "A learned potential (PET-OMat) gave DFT its first guesses, and found no other low minimum by pushing the atoms around this pair, leaving aside any in which it goes back. Also relaxed: Nb1–Te2 (3.88 Å), 0.07 eV higher; La1–Te1 (3.73 Å), 0.37 eV higher; Nb1–Te1 (3.99 Å), 1.07 eV higher; Nb2–Te1 (3.87 Å), 1.36 eV higher. Further pairs were relaxed only with that potential, which puts La2–Te2 (3.78 Å), La2–Te1 (3.86 Å), Nb2–Te1 (3.83 Å) and 17 more higher, though it can misrank them."]}, "run_times": {"this_property": ["The learned potential PET-OMat, relaxations of a supercell with an antisite pair (72 atoms, 25 defect positions): 2.9 min on 16 vCPUs (AMD EPYC).", "r²SCAN relaxation in a fixed cell, 6 runs (72 atoms, 8 k-points): from 36 s (6 steps) to 1.9 min (7 steps) on 16 vCPUs (Intel Xeon), summing to 6.8 min.", "r²SCAN single point, 14 runs: from 13 s (36 atoms, 16 k-points) to 1.8 min (72 atoms, 8 k-points, spin-polarised) on 16 vCPUs (Intel Xeon), summing to 13 min.", "Together these used 6.0 vCPU-hours.", "Its runs, timed or not, include those on the perfect crystal."]}}